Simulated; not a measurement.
{"material": "amorphous As₁₄Sn₁₁Te₇₅", "family": "selector and phase-change alloys", "design": {"base": "Te", "second": "As", "second_percent": 14, "third": "Sn", "third_percent": 11, "fourth": null, "fourth_percent": 0}, "nominal_atomic_percent": {"As": 14.0, "Sn": 11.0, "Te": 75.0}, "method": "One cell of this glass, which learned potentials quenched from the melt and DFT then relaxed. One cell's values scatter about the glass's. The melts were cooled under a load, which was chosen to bring six trial glasses near their measured densities. So fast a quench leaves more disorder than a real glass has, and the composition may really crystallise or unmix. VASP then calculated the cells in r²SCAN+rVV10 at one k-point, without spin. A cell counts as relaxed if no force is over 0.15 eV/Å. A learned potential proposes how the ions follow a strain or a field, and directions in which it slides are pinned. That can leave one cell's modulus a fifth too high. The moduli are Voigt's averages, an upper bound. Neighbours are counted within 0.4 Å of the sum of their covalent radii but not across four-membered rings, and their means are over the atoms. The mean bond length averages each kind of bond's median. The formation energy is from the elements' crystals and molecules, whose runs had their own cutoff and k-meshes, with no correction. The electrons' responses are plain r²SCAN's. The spectrum is of independent electrons on a finer mesh, with the empty bands raised by HSE06's shift. Tauc's line is fitted where α is 100,000 to 400,000 per cm. The index is at 1550 nm, from that spectrum alone. The index leaves out the defects' absorption, below the Tauc gap or under 0.25 eV in r²SCAN. A nearly gapless cell's index can be a fifth from the others'.", "check_against_measurements": {"summary": "Against measurements on chalcogenide films and glasses, this method's mean error, and its root-mean-square error in a change, were: density 3% low and 4% (32 cases, and 1 with no value); Young's modulus 14% low and 20% (32 cases); index 7% high and 11% (18 cases); dielectric constant κ 4% high and 24% (8 cases, and 2 with no value); Tauc gap 22% low and 29% (27 cases). Over amorphous materials of all sorts, they were 1% high and 2% for 50 bond lengths, and 1% high and 13% for 53 coordination numbers. Between like materials the Tauc gap did no better than predicting no change. There were too few cases to judge dielectric constant κ. No formation energy or thermal conductivity was compared.", "properties": {"density": {"bar": "met", "least_change_taken_as_resolved": "10%"}, "Young's modulus": {"bar": "missed, with an error in a change of 20%, against a bar of 13% and 44% for predicting no change", "least_change_taken_as_resolved": "22%"}, "refractive index": {"bar": "missed, with an error in a change of 11%, against a bar of 3.5% and 22% for predicting no change", "least_change_taken_as_resolved": "13%"}, "mean bond length": {"bar": "missed, with an error in a change of 2.7% among films, against a bar of 2% and 22% for predicting no change", "least_change_taken_as_resolved": "4%"}, "mean coordination number": {"bar": "missed, with an error in a change of 13% (15% among films), against a bar of 10% and 69% for predicting no change", "least_change_taken_as_resolved": "17%"}}, "failed": {"Tauc gap, between like materials": "an error in a change of 29%, against a bar of 9% and 24% for predicting no change"}}, "atoms_in_the_cell": {"As": 14, "Sn": 11, "Te": 75}, "density_g_per_cm3": 5.697, "youngs_modulus_gpa": 19.745, "mean_coordination": 2.72, "mean_bond_length_angstrom": 2.86, "formation_energy_ev_per_atom": 0.057, "refractive_index": 4.973, "tauc_gap_ev": 0.419, "bulk_modulus_gpa": 17.414, "shear_modulus_gpa": 7.53, "hse06_gap_between_levels_at_gamma_ev": 0.385, "failures": ["It gave no response to a field. Its gap in r²SCAN is under 0.25 eV, which is too narrow for a finite field."], "structure_from_the_learned_potential": {"cubic_cell_side_angstrom": 14.933, "positions_angstrom": {"As": [[3.22, 8.351, 7.325], [12.146, 6.096, 0.636], [10.858, 11.952, 5.222], [6.799, 2.76, 10.212], [6.9, 8.768, 14.572], [12.674, 10.772, 3.979], [10.021, 1.51, 1.318], [4.994, 1.984, 7.531], [1.579, 0.618, 6.363], [12.312, 0.718, 13.395], [10.341, 8.803, 13.347], [8.536, 1.768, 11.672], [8.283, 12.962, 10.623], [8.698, 7.111, 14.063]], "Sn": [[10.34, 8.262, 6.342], [4.9, 3.857, 2.808], [6.241, 6.656, 5.835], [14.141, 13.383, 3.417], [1.474, 0.932, 0.45], [11.771, 14.529, 11.035], [7.12, 10.653, 6.678], [9.301, 4.791, 2.532], [0.732, 14.358, 11.917], [3.78, 12.806, 8.171], [1.887, 5.474, 0.031]], "Te": [[6.573, 13.511, 5.435], [1.019, 3.026, 9.494], [3.812, 1.54, 5.28], [1.029, 11.678, 1.227], [3.119, 13.54, 1.973], [14.006, 13.759, 14.149], [0.839, 11.787, 5.418], [12.605, 8.074, 4.509], [10.504, 12.14, 11.829], [12.243, 6.763, 13.052], [3.66, 3.07, 0.441], [12.589, 3.545, 10.562], [12.523, 1.359, 2.155], [7.462, 7.026, 11.499], [12.344, 1.644, 6.048], [10.167, 14.568, 14.408], [4.128, 7.004, 13.509], [14.097, 14.138, 9.615], [0.169, 8.682, 12.288], [10.358, 14.072, 3.373], [12.521, 4.506, 7.896], [3.759, 6.386, 10.511], [13.968, 3.105, 0.473], [14.163, 8.725, 8.289], [9.501, 8.835, 10.867], [6.947, 3.282, 6.343], [7.095, 12.764, 2.503], [13.532, 10.016, 0.161], [6.952, 2.022, 3.556], [5.368, 10.649, 9.151], [6.728, 8.38, 2.276], [2.376, 10.121, 11.17], [1.131, 7.694, 5.818], [6.743, 0.304, 1.193], [8.506, 4.274, 8.911], [8.34, 10.933, 14.289], [1.057, 5.712, 10.462], [1.434, 2.117, 12.362], [4.927, 11.459, 1.245], [3.234, 13.057, 12.085], [4.747, 9.203, 5.339], [13.196, 13.981, 6.301], [10.072, 3.601, 14.536], [10.141, 7.485, 1.66], [9.459, 5.547, 5.429], [11.463, 11.038, 1.702], [7.02, 14.653, 12.562], [0.381, 2.972, 6.606], [11.45, 10.682, 7.827], [6.628, 11.126, 11.745], [9.718, 0.71, 9.515], [12.088, 5.017, 4.604], [9.206, 12.297, 8.023], [0.99, 0.828, 3.318], [11.819, 7.014, 8.76], [4.078, 5.743, 7.615], [7.85, 8.078, 7.91], [2.475, 0.324, 8.878], [3.052, 7.264, 2.051], [4.347, 0.797, 12.179], [3.64, 12.758, 5.326], [7.275, 3.096, 14.367], [13.196, 9.885, 10.703], [0.117, 4.589, 2.562], [6.254, 14.569, 8.174], [1.372, 9.628, 3.661], [14.274, 7.407, 1.469], [1.411, 10.907, 8.648], [10.131, 4.818, 11.169], [8.981, 10.176, 4.391], [3.183, 5.465, 4.298], [2.899, 9.304, 14.552], [5.721, 4.216, 12.142], [6.679, 5.684, 1.379], [9.649, 0.844, 5.41]]}}, "structure_relaxed_by_dft": {"cubic_cell_side_angstrom": 15.147, "positions_angstrom": {"As": [[3.619, 8.563, 7.191], [12.395, 5.919, 0.826], [10.965, 12.077, 5.255], [6.855, 2.585, 10.411], [7.173, 8.457, 14.692], [12.841, 11.001, 4.031], [10.197, 1.469, 1.589], [5.101, 1.907, 7.476], [1.55, 0.765, 6.395], [12.373, 0.906, 13.475], [10.612, 8.496, 13.574], [8.59, 1.636, 11.907], [8.221, 12.998, 10.905], [9.12, 6.885, 14.669]], "Sn": [[10.642, 8.485, 6.636], [4.284, 3.832, 3.656], [6.82, 6.806, 5.918], [14.062, 14.044, 3.227], [1.356, 1.248, 0.277], [11.829, 14.601, 11.292], [7.257, 10.815, 6.771], [9.34, 4.807, 2.876], [0.737, 14.703, 11.984], [3.624, 13.002, 8.133], [1.91, 5.606, 15.141]], "Te": [[6.49, 13.395, 5.325], [1.408, 3.507, 9.51], [3.928, 1.225, 5.185], [0.963, 11.915, 0.9], [3.101, 13.924, 1.531], [14.245, 14.343, 14.31], [0.472, 12.154, 5.156], [12.874, 8.355, 4.628], [10.462, 12.279, 12.138], [12.539, 6.573, 13.393], [3.654, 3.231, 0.832], [13.44, 3.642, 10.913], [12.599, 2.16, 2.522], [7.624, 6.352, 11.629], [11.563, 1.692, 5.532], [10.494, 14.837, 14.816], [4.447, 6.647, 13.271], [14.163, 14.434, 9.799], [0.464, 8.993, 12.624], [10.205, 13.792, 3.326], [13.02, 4.559, 8.073], [4.47, 6.473, 10.3], [14.255, 3.222, 0.302], [14.151, 8.715, 8.767], [9.454, 8.415, 11.225], [7.11, 3.319, 6.409], [7.1, 12.65, 2.532], [13.69, 10.141, 15.14], [6.946, 2.439, 3.592], [5.385, 11.01, 9.143], [6.965, 8.706, 2.143], [2.522, 10.081, 10.995], [1.313, 8.451, 5.889], [6.874, 0.489, 1.118], [8.588, 4.47, 9.661], [8.268, 10.825, 14.387], [1.701, 6.185, 10.04], [1.769, 2.168, 12.434], [4.795, 11.722, 1.259], [3.13, 13.252, 12.022], [5.202, 9.281, 5.176], [13.295, 14.749, 6.007], [9.706, 3.547, 0.022], [10.4, 7.444, 1.816], [9.881, 5.76, 5.692], [11.664, 11.13, 1.685], [7.169, 14.732, 12.884], [0.535, 3.194, 6.751], [11.611, 10.809, 8.222], [6.661, 11.117, 11.963], [9.843, 0.697, 9.781], [12.588, 5.311, 5.152], [9.303, 12.354, 8.216], [1.086, 0.82, 3.148], [11.936, 6.93, 8.989], [4.351, 5.977, 7.206], [7.998, 8.371, 8.193], [2.366, 0.335, 8.844], [3.032, 7.831, 1.637], [4.439, 0.721, 12.437], [3.315, 12.706, 5.317], [6.736, 3.101, 0.199], [13.433, 9.933, 11.167], [0.372, 4.828, 2.527], [6.189, 14.728, 8.128], [1.346, 10.287, 3.18], [14.499, 7.456, 1.335], [1.319, 10.978, 8.637], [11.013, 4.627, 11.859], [9.224, 10.152, 4.628], [2.35, 6.398, 4.178], [3.55, 9.121, 14.078], [5.674, 3.674, 12.461], [6.639, 5.983, 2.654], [9.153, 0.168, 5.39]]}}, "run_times": ["melt and quench on a learned NEP in LAMMPS, and an anneal on PET-MAD-S 1.6, 6 runs (100 atoms): 632 to 1,058 s each on 4 vCPUs (AMD EPYC, Intel Xeon).", "r²SCAN+rVV10 relaxation in VASP, 6 runs (100 atoms): 963 to 3,033 s each on 16 vCPUs (AMD EPYC, Intel Xeon).", "a step, with no result, 4 runs: 66 to 129 s each on 16 vCPUs (AMD EPYC, Intel Xeon).", "r²SCAN+rVV10 elastic constants in VASP, 6 runs (100 atoms): 1,378 to 2,094 s each on 16 vCPUs (AMD EPYC).", "HSE06 levels in VASP, 4 runs (100 atoms): 167 to 232 s each on 16 vCPUs (Intel Xeon).", "r²SCAN optical spectrum in VASP, 4 runs (100 atoms): 672 to 894 s each on 16 vCPUs (AMD EPYC)."]}